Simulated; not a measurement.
{"formula": "FePd2Ag", "space_group": "R3m", "property": "magnetocrystalline anisotropy and orbital moments", "method": {"name": "r²SCAN with spin–orbit coupling, in the projected form, by second variation, summed by tetrahedra", "program": "dft", "known_error": "On 20 ferromagnetic metals in our tests, given their measured structures and orders, it had the measured easy direction for 16 and the anisotropy constant within a factor of two for 10, but another order can reverse its sign. r²SCAN has no unique form for spins that can tilt. On 60 random magnets with small cells, in the DFT code but with smearing, older PAW data and coarser k-meshes, the spin–orbit part in its multicollinear form, which we trust less, differed from the projected form's by a median of 21%, and had the other sign for 6. In the projected form, second variation came within 10% of self-consistent runs for 56 of the 58 of those that had both."}, "notes": ["These values belong to the calculated collinear order, which may well not be the real one, and another order would have others.", "The anisotropy is for 0 K, and includes the dipolar energy. We haven't tested the orbital moments against measurements.", "An element's sites are numbered as they come in the structure.", "The remaining notes are on the crystal's structure and ground state.", "r²SCAN puts the magnetic metals Cr, Fe and Co too low in energy beside many of their compounds, so one that has been made can seem unstable, most of all where that element is among its competing phases.", "r²SCAN can give a metal moments that are too large, or that the real one lacks, and can choose the wrong order."], "caution": "Some of these results are doubtful; see the notes after them.", "values": {"anisotropy_constant_MJ_per_m3": 0.17, "anisotropy_energy_meV_per_magnetic_atom": 0.064, "easy_axis": "c", "direction_is_clear_of_the_k_point_error": false, "spin_magnetisation_T": 0.75, "orbital_moments_μB": {"spins along c": {"Fe": 0.077, "Pd1": 0.031, "Pd2": 0.03}, "spins along a": {"Fe": 0.049, "Pd1": 0.031, "Pd2": 0.031}}}, "structure": {"cell": {"a": 2.785, "c": 26.705}, "sites": [["Fe", "3a", 0, 0, 0], ["Pd", "3a", 0, 0, 0.4103], ["Pd", "3a", 0, 0, 0.5896], ["Ag", "3a", 0, 0, 0.1668]], "relaxed_in": "r²SCAN", "starting_structure": "a calculated one from the Alexandria database"}, "ground_state": {"method": "r²SCAN", "program": "dft", "energy_above_hull_meV_per_atom": 56, "magnetic_order": "ferromagnetic", "kind_of_order_is_decided_in_this_method": false}, "notes_on_the_results": {"notes": ["Spin–orbit coupling is added to the collinear state by second variation. In r²SCAN the spin moments within atomic spheres are Fe 3.33, Pd1 0.30, Pd2 0.29 μB. The magnetic atoms are taken to be those of Fe.", "The easy axis comes out as c. Spins at right angles to it, along a, cost 0.064 meV per magnetic atom more, so K = 0.171 MJ/m³, to within about 0.128 from the k-points and how they are summed. K is too near its error, so which direction is easier isn't settled.", "In meV per magnetic atom, the energy along a less that along c is made of +0.209 from spin–orbit coupling in second variation with smearing, −0.004 from removing the smearing and −0.141 from the dipolar fields between the atoms (without a sample's shape). Half the change in each element's spin–orbit energy is Fe +0.225, Pd +0.007, Ag +0.004. That splits what two elements cause together equally between them, and would add up to the first part if second order were exact.", "Orbital moments are means over a site's atoms, projected on orthogonalised (Löwdin) atomic orbitals, in second variation, and positive where parallel to the atom's spin.", "The anisotropy field 2|K|/M would be 0.57 T and the hardness 0.62, but no field, magnetic hardness or energy product is given as a value, since K's sign isn't settled.", "The dipolar part is summed over the spin density of the run without spin–orbit coupling. It leaves out each atom's field on itself, taking an atom to be all the points that lie nearest to it. With touching spheres as the atoms, it would be −0.140 meV per magnetic atom, in place of −0.141.", "In its projected form, r²SCAN sees the spin density only along the direction that is being tested, so a tilt of the spins away from that direction has no exchange field.", "The finest k-mesh has 21,168 points. The directions' energies are summed on it by tetrahedra, which have no smearing but converge more slowly with the k-mesh. The density, the spin and orbital moments and the elements' shares have a Gaussian smearing of 0.1 eV. The PAW data and the cutoff, of 561 eV, are the defaults of the DFT code.", "The remaining notes are on the crystal's structure and ground state.", "The magnetic order is undecided, since the lowest states are too close to rank with confidence."]}, "run_times": {"this_property": ["r²SCAN single point (4 atoms, 784 k-points, spin-polarised): 16 s on 4 vCPUs (Intel Xeon).", "NumPy and SciPy, dipolar sum over the spin density: 1 s on 4 vCPUs (Intel Xeon).", "r²SCAN single point with force-theorem magnetic anisotropy, continued from the converged state, 2 runs (4 atoms, 784 k-points, spin-polarised): 2.0 min (6,272-point k-mesh for the non-self-consistent bands) and 4.7 min (21,168-point k-mesh for the non-self-consistent bands) on 4 vCPUs (Intel Xeon).", "Together these used 28 vCPU-minutes."]}}